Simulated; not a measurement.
{"formula": "Ni5Cu3", "space_group": "Cmmm", "property": "relaxed structure and formation energy", "method": {"name": "r²SCAN", "program": "dft", "known_error": "On magnetic metals in our tests, it missed measured formation enthalpies by 0.08 eV per atom and volumes by 2% on average. Its competing phases and elements may have used any of our builds. Put on one zero, their energies agreed within 0.13 meV per atom in nine of ten, but about one magnetic run in fifty ended in another state."}, "notes": ["A learned potential took the relaxation's first steps, and DFT finished it. No distortion of lower symmetry was looked for, except any that an order of spins or orbitals brings, so the crystal may be unstable against one.", "The hull is built from a list of measured and predicted phases of these elements, in the same method. Most of those were relaxed by a learned potential and then loosely by DFT, which in a few left the potential's cell as it was.", "In our tests the cohesive energies of 22 transition metals missed by 0.4 eV per atom on average, and a compound carries its elements' errors in proportion.", "The states at the Fermi level are averaged over about 0.1 eV.", "A label such as Ni1 counts that element's sites, in the structure's order.", "The formation energy is relative to ferromagnetic fcc Ni and fcc Cu.", "r²SCAN can give a metal moments that are too large, or that the real one lacks, and can choose the wrong order."], "caution": "Some of these results are doubtful; see the notes after them.", "structure": {"cell": {"a": 7.028, "b": 7.037, "c": 3.496}, "sites": [["Ni", "2a", 0, 0, 0], ["Ni", "4e", 0.25, 0.25, 0], ["Ni", "4j", 0, 0.2445, 0.5], ["Cu", "2b", 0.5, 0, 0], ["Cu", "4h", 0.2518, 0, 0.5]], "relaxed_in": "r²SCAN", "before_relaxation": {"source": "a calculated one from the Alexandria database", "space_group": "Cmmm", "cell": {"a": 7.122, "b": 7.154, "c": 3.521}, "sites": [["Ni", "2a", 0, 0, 0], ["Ni", "4e", 0.25, 0.25, 0], ["Ni", "4j", 0, 0.2447, 0.5], ["Cu", "2b", 0.5, 0, 0], ["Cu", "4h", 0.2515, 0, 0.5]]}}, "values": {"formation_energy_eV_per_atom": 0.063, "energy_above_hull_meV_per_atom": 63, "cohesive_energy_eV_per_atom": 4.31, "band_gap_eV": 0.0, "states_at_fermi_level_per_eV_per_atom": 0.77, "unenhanced_sommerfeld_coefficient_mJ_per_K2_per_mol_of_atoms": 1.81, "density_g_per_cm3": 9.3, "volume_Å3_per_atom": 10.81, "magnetic_order": "ferromagnetic", "kind_of_order_is_decided_in_this_method": true, "net_moment_μB_per_formula_unit": 2.71, "dimensions_of_bonding": 3, "is_polar": false, "nearest_neighbours_Å": {"Ni–Ni": 2.45, "Cu–Cu": 2.47, "Ni–Cu": 2.47}, "neighbours": {"Ni1": "8 Ni (4 at 2.45 and 4 at 2.49 Å) and 4 Cu at 2.49 Å [cuboctahedron]", "Ni2": "6 Ni (4 at 2.48 and 2 at 2.49 Å) and 6 Cu (4 at 2.48 and 2 at 2.49 Å) [cuboctahedron]", "Ni3": "6 Ni (2 at 2.45 and 4 at 2.48 Å) and 6 Cu (2 at 2.47, 2 at 2.50 and 2 at 2.51 Å) [cuboctahedron]", "Cu1": "4 Cu at 2.47 Å and 8 Ni (4 at 2.49 and 4 at 2.51 Å) [cuboctahedron]", "Cu2": "10 Ni at 2.47 to 2.50 Å and 2 Cu at 2.47 Å [cuboctahedron]"}, "lowest_mixture_of_other_formulas": [{"formula": "Ni", "share_of_atoms": 0.625}, {"formula": "Cu", "share_of_atoms": 0.375}], "energy_above_that_mixture_meV_per_atom": 63}, "notes_on_the_results": {"notes": ["Another structure of this formula, one from Alexandria in space group R-3m, lies 14 meV per atom below the crystal. That structure has a formation energy of 0.049 eV per atom and 10.8 Å³ per atom, and is listed with 8 atoms in its primitive cell. On its own mesh of k-points, that structure's gap is zero in r²SCAN."]}, "run_times": {"relaxation_and_ground_state": ["The learned potential PET-OMat, first guess at the structure, which DFT may not use (8 atoms): 7 s on 4 vCPUs (Intel Xeon).", "r²SCAN single point, 6 runs (8 atoms): from 12 s (512 k-points, light settings) to 35 s (512 k-points, spin-polarised, light settings) on 4 vCPUs (Intel Xeon), summing to 2.4 min.", "r²SCAN single point, 10 runs (spin-polarised): from 9 s (8 atoms, 512 k-points, light settings) to 85 s (16 atoms, 256 k-points, light settings) on 16 vCPUs, summing to 7.2 min.", "r²SCAN single point (16 atoms, 256 k-points, spin-polarised, light settings): 71 s on 32 vCPUs (Intel Xeon).", "r²SCAN relaxation, 3 runs (spin-polarised): from 22 s (8 atoms, 448 k-points, 6 steps) to 42 s (8 atoms, 1,008 k-points, 5 steps) on 16 vCPUs, summing to 95 s.", "r²SCAN single point, 2 runs (16 atoms, 256 k-points, spin-polarised, light settings): 3.0 to 3.4 min each on 16 vCPUs.", "r²SCAN single point (16 atoms, 256 k-points, spin-polarised, light settings): 3.9 min on 32 vCPUs (Intel Xeon).", "r²SCAN single point, with its SCF unconverged (16 atoms, 256 k-points, spin-polarised, light settings): 13 min on 16 vCPUs (Intel Xeon).", "r²SCAN single point with band energies (8 atoms, 1,008 k-points, bands at 386 k-points, spin-polarised): 40 s on 16 vCPUs (Intel Xeon).", "Together these used 11 vCPU-hours."]}}